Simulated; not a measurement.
{"formula": "Ag2ScInO4", "space_group": "P-3m1", "property": "lattice thermal conductivity", "of": {"temperature_K": 600}, "method": {"name": "the phonons' Boltzmann equation with three-phonon, four-phonon and isotope scattering, and wave-like tunnelling between branches, on forces from r²SCAN", "program": "The DFT code, phono3py 4.13 and FourPhonon 1.3, with our own scripts for the force constants", "known_error": "In our test of r²SCAN near 300 K on 7 crystals with such strongly damped phonons, it was typically a factor of 1.4 from the measured value, and mostly too low."}, "notes": ["The crystal is taken as perfectly ordered, and any mixing of its elements on one kind of site, as in a solid solution, would usually lower the conductivity, and greatly if their masses differ widely.", "The conductivity is a mean over directions, for the perfect lattice as it is at 0 K, whether or not that survives to this temperature.", "The force constants were fitted to the forces in 108 randomly displaced supercells, with Born charges found by perturbation theory with r²SCAN.", "The strongest bonds set the cubic forces' share, which says little of a loosely held atom.", "The carriers' medians are weighted by the heat that each mode carries, and that of the free path needn't be the product of the other two. These medians follow whichever modes still carry the heat, so more scattering can raise them.", "Branches are counted from the lowest at each wavevector.", "The phonons' mesh has 1,445 wavevectors, and a listed mode's share of the heat is that of all its equivalent wavevectors together. The modes nearest Γ also stand for the longer waves that the mesh misses, so their shares, and those of the lowest frequencies, depend on the mesh. The four-phonon rates are sampled at random, so the lifetime and share of a mode that is scattered mostly that way can be far off.", "Tunnelling between branches is in the conductivity, and is left out of the shares of the heat and of the medians.", "An element's sites are numbered in the order in which the structure lists them.", "Wavevectors q are in the reciprocal axes of the conventional cell.", "The remaining notes are on the crystal's structure and ground state.", "r²SCAN puts Cu's and Ag's filled d levels too high, so such a compound's gap is typically 0.8 to 1.5 eV too narrow, and can close."], "caution": "Some of these results are doubtful; see the notes after them.", "values": {"conductivity_W_per_m_K": 9.1, "conductivity_by_axis_W_per_m_K": {"a": 8.2, "b": 8.2, "c": 11}, "isotopically_pure_conductivity_W_per_m_K": 9.1, "conductivity_in_100_nm_grains_W_per_m_K": 6.4, "conductivity_by_axis_within_one_100_nm_grain_W_per_m_K": {"a": 6.0, "b": 6.0, "c": 7.1}, "frequency_below_which_heat_is_carried_in_100_nm_grains_cm-1": {"50%": 109, "90%": 292}, "percent_of_heat_by_the_lowest_three_branches_in_100_nm_grains": 21, "lattice_thermal_diffusivity_mm2_per_s": 3.3, "isochoric_heat_capacity_MJ_per_m3_K": 2.75, "heat_carriers": {"median_free_path_nm": 27, "median_speed_km_per_s": 3.2, "median_lifetime_ps": 8.3, "percent_of_heat_capacity_that_carries_half_the_heat": 1.8}, "frequency_below_which_heat_is_carried_cm-1": {"50%": 81, "90%": 240}, "percent_of_heat_by_frequency_cm-1": {"0 to 50": 39, "50 to 100": 22, "100 to 150": 18, "150 to 200": 8, "200 to 250": 4, "250 to 300": 3, "300 to 350": 1, "350 to 400": 1, "over 400": 4}, "percent_of_heat_by_branch": {"1": 18, "2": 11, "3": 5, "4": 5, "5": 11, "6": 8, "7 to 24": 41}, "modes_that_carry_the_most_heat": [{"branch": 2, "at": "q = (1/17, 1/17, 1/5)", "equivalent_wavevectors": 12, "frequency_cm-1": 37, "speed_km_per_s": 4.2, "lifetime_ps": 35, "percent_of_heat": 2.7}, {"branch": 1, "at": "q = (1/17, 0, 0)", "equivalent_wavevectors": 6, "frequency_cm-1": 10, "speed_km_per_s": 1.5, "lifetime_ps": 300, "percent_of_heat": 2.2}, {"branch": 5, "at": "q = (0, 0, 1/5)", "equivalent_wavevectors": 2, "frequency_cm-1": 39, "speed_km_per_s": 7.2, "lifetime_ps": 48, "percent_of_heat": 2.1}, {"branch": 2, "at": "q = (1/17, 0, 0)", "equivalent_wavevectors": 6, "frequency_cm-1": 21, "speed_km_per_s": 2.7, "lifetime_ps": 72, "percent_of_heat": 1.8}, {"branch": 2, "at": "q = (1/17, 0, 1/5)", "equivalent_wavevectors": 6, "frequency_cm-1": 31, "speed_km_per_s": 3.2, "lifetime_ps": 63, "percent_of_heat": 1.7}, {"branch": 2, "at": "q = (0, 1/17, 1/5)", "equivalent_wavevectors": 6, "frequency_cm-1": 30, "speed_km_per_s": 3.1, "lifetime_ps": 63, "percent_of_heat": 1.7}, {"branch": 4, "at": "q = (1/17, 0, 1/5)", "equivalent_wavevectors": 6, "frequency_cm-1": 44, "speed_km_per_s": 5.2, "lifetime_ps": 20, "percent_of_heat": 1.5}, {"branch": 1, "at": "q = (0, 1/17, 1/5)", "equivalent_wavevectors": 6, "frequency_cm-1": 22, "speed_km_per_s": 2.6, "lifetime_ps": 78, "percent_of_heat": 1.4}], "heat_capacity_weighted_anharmonic_linewidth_percent_of_frequency": 8.0, "that_linewidth_without_four_phonon_scattering_percent": 2.1, "cubic_forces_at_classical_thermal_displacements_percent_of_harmonic": 28, "four_phonon_percent_of_heat_carrying_phonons_scattering": 18, "tunnelling_percent_of_conductivity": 4}, "structure": {"cell": {"a": 3.243, "c": 12.524}, "sites": [["Ag", "2d", "1/3", "2/3", 0.246], ["Sc", "1a", 0, 0, 0], ["In", "1b", 0, 0, 0.5], ["O", "2d", "1/3", "2/3", 0.0805], ["O", "2d", "1/3", "2/3", 0.4126]], "relaxed_in": "r²SCAN", "starting_structure": "a calculated one from the Open Quantum Materials Database"}, "ground_state": {"method": "r²SCAN", "program": "dft", "energy_above_hull_meV_per_atom": 3, "magnetic_order": "none"}, "notes_on_the_results": {"notes": ["The conductivity would be 36% higher without four-phonon scattering, and 1% lower in the relaxation-time approximation.", "Our own correction for the longest sound waves, which phono3py's mesh samples poorly, gives 7% of the conductivity.", "The grains' walls are taken to scatter every phonon. The conductivity in grains includes 0.35 W/(m K) of tunnelling, which was calculated again with the walls' scattering added to the modes' widths. The values by axis within one grain include tunnelling.", "Tunnelling isn't calculated again for the mean values without four-phonon scattering and with one isotope of each element, but is held at 0.35 W/(m K).", "By the fitted force constants, the lowest optical mode at Γ is 33 cm⁻¹, moving the atoms mostly perpendicular to c, with 41% of its kinetic energy on In, 29% on O (18% on O1 and 11% on O2) and 27% on Sc; and the lowest mode of the waves that double the cell, at A, is 17 cm⁻¹, moving the atoms mostly perpendicular to c, with 56% of its kinetic energy on In, 29% on Ag and 15% on O (15% on O2). Under 40 cm⁻¹ the fit can be off by tens of cm⁻¹, and can hide a weak instability. A mode can be low because its atoms are heavy, so these shares needn't show which atom is held most loosely.", "At 600 K its phonons are strongly damped. Heat then also shifts their frequencies, which is left out, and can change the value by a third or more.", "A separate calculation of its harmonic spectrum, by frozen waves, found no imaginary mode at its own wavevectors."]}, "run_times": {"this_property": ["Drawing of randomly displaced supercells: 1 s on 4 vCPUs (AMD EPYC).", "r²SCAN single point, 82 runs: from 11 s (24 atoms, 20 k-points) to 45 s (32 atoms, 18 k-points) on 4 vCPUs (AMD EPYC), summing to 33 min.", "r²SCAN single point, 30 runs: from 8 s (32 atoms, 20 k-points) to 16 s (40 atoms, 20 k-points) on 16 vCPUs (AMD EPYC), summing to 6.1 min.", "r²SCAN DFPT permittivity and Born charges with their ground state (8 atoms, 225 k-points, further k-points of its own for the field's response): 12 s on 16 vCPUs (AMD EPYC).", "phono3py and FourPhonon, phonon Boltzmann transport with three-phonon scattering and randomly sampled four-phonon processes, after a fit of force constants to given forces (8 atoms, 1,445 three-phonon q-points): 4.9 min on 16 vCPUs (AMD EPYC).", "Together these used 5.2 vCPU-hours."]}}